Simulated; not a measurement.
{"formula": "BaBiO(BO3)", "space_group": "C2/m", "property": "phonon spectrum", "method": {"name": "harmonic phonons by finite displacements in r²SCAN", "program": "The DFT code for the forces and phonopy 4.13 for the interpolation, with our own scripts for the force constants and sums", "known_error": "In our tests of r²SCAN on insulators without moments, the highest optical frequency at Γ, without any longitudinal shift, was typically 1.3% from the measured one (91 crystals) and the entropy at 298 K 1.2% (62), with nine in ten within about 6 and 4%, but one soft polar mode was 30% too low."}, "notes": ["The force constants are from frozen waves at 6 distinct wavevectors, on a superlattice that is at least 10 Å across.", "The LO–TO splitting is from Born charges and ε∞ found by perturbation theory with r²SCAN.", "The optical frequencies at Γ are without the shift of the longitudinal modes.", "The sums over the modes are given whether or not the crystal survives to each temperature, and leave out anharmonicity and thermal expansion.", "An instability between the calculated wavevectors could be missed, as could a weak one to a uniform strain.", "The Debye temperature is that of a Debye spectrum with the same mean frequency, and can lie far from the usual one, which rests on the sound waves.", "The dispersion's lines are in the reciprocal axes of the conventional cell, and run from Γ up to the wave that doubles the primitive cell. A point with * is interpolated, which is least sure for the lowest branches, and can make a real mode imaginary. At ζ = 0 the longitudinal modes have their shift for that direction.", "Wavevectors q are in the reciprocal axes of the conventional cell.", "The vibrations are calculated without spin–orbit coupling, which can shift them with such heavy atoms.", "The remaining notes are on the crystal's structure and ground state.", "With spin–orbit coupling a gap in r²SCAN is usually too narrow, so it needn't be nearer the real one than the gap without."], "caution": "The crystal's structure or ground state is in some doubt; see the notes after the results.", "structure": {"cell": {"a": 13.175, "b": 5.163, "c": 6.571, "beta": 101.15}, "sites": [["Ba", "4i", 0.1755, 0, 0.2105], ["Bi", "4i", 0.4503, 0, 0.2396], ["B", "4i", 0.11, 0, 0.669], ["O", "4i", 0.0432, 0, 0.8062], ["O", "4i", 0.3431, 0, 0.9738], ["O", "8j", 0.1418, 0.2318, 0.5991]], "relaxed_in": "r²SCAN", "starting_structure": "a calculated one from the Open Quantum Materials Database"}, "values": {"has_imaginary_modes": false, "highest_frequency_cm-1": 1355, "optical_frequencies_at_gamma_cm-1": [47, 63, 78, 80, 82, 84, 86, 119, 121, 129, 132, 136, 142, 187, 192, 193, 202, 235, 235, 265, 266, 274, 277, 343, 348, 584, 584, 585, 586, 629, 637, 710, 734, 920, 924, 1269, 1273, 1283, 1285], "highest_longitudinal_frequency_at_gamma_cm-1": 1355, "frequencies_at_zone_boundary_cm-1": {"q = (0, 0, 1/2)": [31, 45, 45, 49, 66, 77, 79, 80, 95, 98, 104, 120, 124, 136, 141, 148, 192, 193, 205, 210, 233, 258, 259, 269, 275, 281, 343, 350, 584, 585, 587, 623, 634, 635, 720, 734, 921, 924, 1267, 1283, 1285, 1289], "q = (1, 0, 1/2)": [36, 36, 49, 54, 70, 79, 84, 86, 90, 98, 104, 119, 124, 136, 140, 161, 190, 195, 204, 209, 220, 234, 256, 264, 271, 309, 343, 351, 582, 585, 586, 599, 635, 636, 711, 738, 921, 922, 1259, 1280, 1288, 1308], "q = (1, 0, 0)": [38, 40, 45, 47, 59, 67, 83, 84, 91, 96, 108, 111, 129, 130, 144, 150, 189, 192, 193, 219, 237, 243, 261, 278, 279, 304, 340, 351, 582, 583, 587, 595, 638, 641, 718, 735, 919, 924, 1279, 1280, 1280, 1289], "q = (1/2, 1/2, 1/2)": [57, 64, 69, 72, 75, 77, 89, 97, 102, 114, 118, 120, 133, 144, 149, 161, 174, 200, 213, 218, 239, 253, 256, 259, 306, 308, 364, 374, 572, 585, 623, 625, 632, 635, 712, 733, 910, 911, 1253, 1280, 1316, 1332], "q = (1/2, 1/2, 0)": [58, 58, 71, 77, 79, 82, 84, 94, 102, 108, 108, 124, 138, 142, 147, 159, 172, 201, 217, 219, 238, 248, 253, 265, 312, 318, 363, 381, 577, 577, 622, 626, 634, 637, 711, 732, 908, 913, 1261, 1267, 1313, 1345]}, "dispersion_cm-1": {"(ζ, 0, 0)": {"ζ = 0": [0, 0, 0, 47, 63, 78, 80, 82, 84, 86, 119, 129, 130, 132, 142, 151, 187, 192, 193, 215, 235, 254, 266, 274, 277, 304, 343, 348, 584, 584, 585, 595, 637, 642, 719, 734, 920, 924, 1273, 1281, 1283, 1285], "ζ = 1/2*": [22, 24, 36, 48, 66, 72, 74, 83, 85, 95, 114, 120, 129, 131, 147, 148, 188, 192, 192, 216, 237, 249, 263, 276, 278, 304, 341, 350, 583, 584, 586, 595, 637, 642, 718, 735, 920, 924, 1276, 1281, 1281, 1287], "ζ = 1": [38, 40, 45, 47, 59, 67, 83, 84, 91, 96, 108, 111, 129, 130, 144, 150, 189, 192, 193, 219, 237, 243, 261, 278, 279, 304, 340, 351, 582, 583, 587, 595, 638, 641, 718, 735, 919, 924, 1279, 1280, 1280, 1289]}, "(0, ζ, 0)": {"ζ = 0": [0, 0, 0, 47, 63, 78, 80, 82, 84, 86, 119, 121, 132, 135, 142, 180, 192, 193, 202, 235, 235, 257, 265, 274, 277, 287, 348, 396, 584, 584, 586, 605, 629, 637, 710, 734, 920, 924, 1269, 1273, 1285, 1355], "ζ = 1/2*": [58, 59, 72, 76, 78, 81, 84, 94, 97, 107, 116, 122, 137, 141, 150, 158, 172, 201, 217, 220, 237, 248, 251, 267, 312, 316, 363, 381, 577, 578, 621, 629, 632, 637, 711, 732, 908, 913, 1261, 1267, 1314, 1345], "ζ = 1": [38, 40, 45, 47, 59, 67, 83, 84, 91, 96, 108, 111, 129, 130, 144, 150, 189, 192, 193, 219, 237, 243, 261, 278, 279, 304, 340, 351, 582, 583, 587, 595, 638, 641, 718, 735, 919, 924, 1279, 1280, 1280, 1289]}, "(0, 0, ζ)": {"ζ = 0": [0, 0, 0, 47, 63, 78, 80, 82, 84, 87, 119, 125, 129, 132, 142, 168, 187, 192, 193, 207, 235, 262, 266, 274, 275, 277, 343, 348, 584, 584, 585, 629, 630, 637, 719, 734, 920, 924, 1273, 1281, 1283, 1285], "ζ = 1/4*": [20, 24, 44, 47, 59, 77, 79, 81, 88, 92, 116, 124, 126, 134, 139, 159, 189, 193, 201, 208, 235, 259, 262, 270, 275, 280, 343, 349, 584, 585, 585, 625, 631, 639, 719, 734, 921, 924, 1270, 1283, 1285, 1286], "ζ = 1/2": [31, 45, 45, 49, 66, 77, 79, 80, 95, 98, 104, 120, 124, 136, 141, 148, 192, 193, 205, 210, 233, 258, 259, 269, 275, 281, 343, 350, 584, 585, 587, 623, 634, 635, 720, 734, 921, 924, 1267, 1283, 1285, 1289]}}, "density_of_states": {"bin_width_cm-1": 100, "percent_of_modes": [22, 21, 16, 8, 0, 6, 8, 5, 0, 5, 0, 0, 6, 3]}, "mean_frequency_cm-1": 399, "mean_frequency_by_element_cm-1": {"Ba": 94, "Bi": 108, "B": 898, "O": 424}, "debye_temperature_of_the_mean_frequency_K": 766, "widest_gap_cm-1": 329, "branch_groups": [{"branches": 26, "range_cm-1": [0, 322], "kinetic_energy_percent": {"O": 51, "Ba": 23, "Bi": 22}}, {"branches": 2, "range_cm-1": [340, 396], "kinetic_energy_percent": {"O": 88}}, {"branches": 6, "range_cm-1": [572, 643], "kinetic_energy_percent": {"O": 93}}, {"branches": 2, "range_cm-1": [710, 738], "kinetic_energy_percent": {"B": 77, "O": 23}}, {"branches": 2, "range_cm-1": [908, 924], "kinetic_energy_percent": {"O": 100}}, {"branches": 4, "range_cm-1": [1253, 1355], "kinetic_energy_percent": {"B": 74, "O": 25}}], "zero_point_energy_meV_per_atom": 74.3, "vibrational_free_energy_meV_per_atom": {"50 K": 74, "100 K": 71, "200 K": 56, "298 K": 34, "600 K": -67, "1000 K": -255}, "vibrational_entropy_J_per_K_mol_atoms": {"50 K": 3.3, "100 K": 8.9, "200 K": 18.0, "298 K": 24.8, "600 K": 39.0, "1000 K": 50.8}, "isochoric_heat_capacity_J_per_K_mol_atoms": {"50 K": 5.6, "100 K": 10.6, "200 K": 15.6, "298 K": 18.3, "600 K": 22.2, "1000 K": 23.8}, "isochoric_specific_heat_at_298_K_J_per_g_K": 0.304, "mean_on_site_force_constant_N_per_m": {"Ba": 82, "Bi": 275, "B": 630, "O": 256}, "rms_displacement_along_one_axis_at_298_K_Å": {"Ba": 0.099, "Bi": 0.095, "B": 0.097, "O": 0.117}, "rms_displacement_along_one_axis_at_0_K_Å": {"Ba": 0.039, "Bi": 0.033, "B": 0.056, "O": 0.065}, "rms_displacement_by_axis_at_298_K_Å": {"Ba": {"a": 0.098, "b": 0.101, "c": 0.099}, "Bi": {"a": 0.099, "b": 0.092, "c": 0.093}, "B": {"a": 0.108, "b": 0.084, "c": 0.096}, "O": {"a": 0.132, "b": 0.1, "c": 0.115}}}, "ground_state": {"method": "r²SCAN", "program": "dft", "energy_above_hull_meV_per_atom": 16, "magnetic_order": "none"}, "notes_on_the_results": {"notes": ["The zone's boundary is listed only where a wave doubles the cell. The softest mode there has 61% of its kinetic energy on Bi, 25% on Ba and 12% on O, and moves the atoms mostly along b. Bi moves furthest.", "The remaining notes are on the crystal's structure and ground state.", "The crystal lies 16 meV per atom above another structure of this formula, one from the Materials Project in space group Pnma.", "Without spin–orbit coupling, a wide gap in r²SCAN of an oxide of Bi is typically within about 10% of the measured edge of absorption."]}, "run_times": {"this_property": ["r²SCAN single point, 27 runs (14 atoms, 80 k-points): 15 to 24 s each on 4 vCPUs (AMD EPYC), summing to 9.2 min.", "r²SCAN single point, 81 runs (28 atoms, 40 k-points): 11 to 18 s each on 16 vCPUs (AMD EPYC), summing to 19 min.", "r²SCAN DFPT permittivity and Born charges with their ground state (14 atoms, 48 k-points, further k-points of its own for the field's response): 21 s on 16 vCPUs (AMD EPYC).", "phonopy, phonon spectrum and thermal properties from given force constants (14 atoms): 5 s on 4 vCPUs (AMD EPYC).", "phonopy, phonon density of states from given force constants (14 atoms): 3 s on 4 vCPUs (AMD EPYC).", "phonopy, phonon dispersion from given force constants (14 atoms): 2 s on 4 vCPUs (AMD EPYC).", "Together these used 5.8 vCPU-hours."]}}